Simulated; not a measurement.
{"formula": "TlPuBr4", "space_group": "C2/m", "property": "Bader charges", "method": {"name": "r²SCAN+rVV10, with Bader's analysis of the density", "program": "our DFT code", "known_error": "In our tests on over 100 crystals, our DFT code's and VASP's mean charges of an element differed by 0.01 e in the median, and by about 0.3 e at most, in perchlorates, where our DFT code's match a calculation with all the electrons."}, "notes": ["A Bader charge is not an oxidation state: in a salt it's usually smaller, and in an alloy it also counts how the atoms share the space.", "Our own script averages the atoms' charges, and gives any maximum of the density on a bond between two like atoms of a non-metal or metalloid to those atoms.", "The values leave out spin–orbit coupling.", "The remaining notes are on the crystal's structure and ground state.", "A partly filled 5f shell has several states in r²SCAN, and a calculation can end in one that is up to 0.1 eV per atom above the lowest, with another gap and another ranking of the magnetic orders.", "r²SCAN puts the filled 5f levels of plutonium too high and the empty ones too low, so the real gap may be much wider than r²SCAN's, as it was by 1.5 to 2 eV in our tests of three dioxides.", "With spin–orbit coupling a gap in r²SCAN+rVV10 is usually too narrow, so it needn't be nearer the real one than the gap without.", "r²SCAN+rVV10 can choose the wrong magnetic order, or give one to a crystal that really has none."], "caution": "The crystal's structure or ground state is in some doubt; see the notes after the results.", "structure": {"cell": {"a": 11.842, "b": 4.483, "c": 8.395, "beta": 105.65}, "sites": [["Tl", "2a", 0, 0, 0], ["Pu", "2d", 0, 0.5, 0.5], ["Br", "4i", 0.127, 0, 0.4075], ["Br", "4i", 0.3612, 0, 0.1686]], "relaxed_in": "r²SCAN+rVV10", "starting_structure": "a calculated one from the Alexandria database"}, "values": {"mean_charges_e": {"Tl": 0.71, "Pu": 1.91, "Br": -0.66}, "mean_basin_volumes_Å3": {"Tl": 33.1, "Pu": 21.6, "Br": 38.4}}, "ground_state": {"method": "r²SCAN+rVV10", "program": "our DFT code", "energy_above_hull_meV_per_atom": 75, "magnetic_order": "ferromagnetic", "kind_of_order_is_decided_in_this_method": false}, "notes_on_the_results": {"notes": ["The basins leave out 3% of the cell, where the density is under 0.001 electrons per bohr³.", "The remaining notes are on the crystal's structure and ground state.", "The ground state's moments on plutonium are the spins alone, without the orbital moments that spin–orbit coupling brings. The real moments on plutonium, and their order, may be quite different, or they may vanish.", "The magnetic order is undecided, since the lowest states are too close to rank with confidence.", "The gap depends on the order: in r²SCAN+rVV10 and on the same k-points, another state, with opposed spins and no net moment, has a gap that is 0.18 eV wider."]}, "run_times": {"this_property": ["Our DFT code, r²SCAN+rVV10 single point with Bader charges (6 atoms, 240 k-points, spin-polarised): 27 s on 16 vCPUs (Intel Xeon)."]}}